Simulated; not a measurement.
{"formula": "TaMo", "space_group": "P2_1/m", "property": "optical response and colour of a metal", "method": {"name": "r²SCAN", "program": "dft", "known_error": "In our tests on 21 metals, its reflectance near 633 nm missed the measured one by 4 percentage points in the median, but by 19 to 28 in copper, TiN and AuAl₂, and in an earlier test by 38 in VN."}, "notes": ["The spectrum is that of independent particles, without local fields or spin–orbit coupling. The free electrons' damping isn't calculated, but taken as 0.1 eV. The transitions between bands are smeared by 0.1 eV, and their lifetimes, which would smooth peaks and dips, are left out.", "A reflectance is a flat surface's at normal incidence, and the colour is that of its mirror reflection in daylight. They and ε are means over polarisations. The film is free-standing and has that mean ε, and the sunlight is AM1.5G. The sphere is far smaller than the wavelength, and a value for a range is a mean over photon energy.", "The lowest plasmon is taken as the first energy at which ε₁ rises through zero with an ε₂ under 2, or under 5 if that zero is sharp. The strongest peak of energy loss can lie far higher. Over 8 eV ε₁ often grazes zero, so the plasmon can be many eV wide, and another zero could have counted. Its energy hasn't been tested against measurement."], "structure": {"cell": {"a": 5.409, "b": 4.527, "c": 5.524, "beta": 99.31}, "sites": [["Ta", "2e", 0.1188, 0.25, 0.1866], ["Ta", "2e", 0.6384, 0.25, 0.4395], ["Mo", "2e", 0.1306, 0.25, 0.6907], ["Mo", "2e", 0.6128, 0.25, 0.9344]], "relaxed_in": "r²SCAN", "starting_structure": "a calculated one from the Alexandria database"}, "values": {"unscreened_plasma_energy_of_free_electrons_eV": 6.21, "least_unscreened_plasma_energy_over_polarisations_eV": 5.56, "polarisation_of_plasmon_and_onset": "in the direction in which the crystal conducts best", "lowest_plasmon_eV": 14.93, "interband_onset_eV": null, "reflectance_percent": {"450 nm": 55, "550 nm": 56, "633 nm": 58, "650 nm": 59}, "permittivity_at_633_nm": {"ε1": -1.2, "ε2": 25}, "interband_ε2": {"0.5 eV": 62, "0.75 eV": 41, "1 eV": 44, "1.25 eV": 39, "1.5 eV": 30, "2 eV": 24, "3 eV": 22, "5 eV": 19}, "plasmonic_quality_−ε1/ε2_at_633_nm": 0.05, "colour_CIELAB": {"L*": 80, "a*": 1, "b*": 1, "C*": 2}, "sunlight_absorbed_by_an_opaque_piece_percent": 36, "daylight_through_a_10_nm_film_percent": 18, "width_of_hyperbolic_range_eV": 0.0, "absorption_of_a_small_sphere_in_water_um2_per_um3": {"400 to 700 nm": 11, "700 to 1350 nm": 4.1}, "mean_interband_ε2_from_800_to_2500_nm": 41}, "ground_state": {"method": "r²SCAN", "program": "dft", "energy_above_hull_meV_per_atom": 7, "magnetic_order": "none"}, "notes_on_the_results": {"notes": ["The free electrons' plasma energy is 6.21 eV (6.5 along b, 6.5 nearly perpendicular to the ab plane and 5.6 at 3° from a). The plasmon is given for light polarised in the direction in which the crystal conducts best. That polarisation's ε₁ first rises through zero at 1.96 eV, but with an ε₂ of 24 that is too damped to count as a plasmon. The lowest zero that is sharp, or has little loss, is the plasmon at 14.93 eV.", "For light polarised in the direction in which the crystal conducts best, the ε₂ of the transitions between bands is already over 1 at 0.3 eV, the lowest energy that is looked at, so no onset is given. A clear window, in which it stays under 1 just above the plasmon, is looked for only where the plasmon lies under 5 eV.", "At 633 nm, depending on the polarisation, the reflectance runs from 56 to 60%, a contrast of 4 points.", "The absorption of a small sphere of it in water has no strong, clear peak between 0.5 and 5 eV, but rises to 28 μm² per μm³ by 5 eV. The sphere's plasmon needs ε₁ near −3.5 and a small ε₂.", "From 3.88 eV to 4.62 eV, ε₁ is negative for one polarisation and positive for another, and that is the widest of several such stretches. But to count as hyperbolic it has to be larger in size than ε₂ in both, and no such range is 0.05 eV wide. Within that stretch it comes nearest at 4.24 eV, where ε is −1.6 + 17i nearly perpendicular to the bc plane and 0.76 + 18i at 4° from c.", "The remaining notes are on the crystal's structure and ground state.", "The crystal lies 7 meV per atom above another structure of this formula, one from OQMD in space group Pm-3m."]}, "run_times": {"this_property": ["r²SCAN single point with independent-particle optics (8 atoms, 420 k-points, 210-point k-mesh for the optics, 137 bands, k·p interpolation between the k-points): 2.8 min on 4 vCPUs (Intel Xeon)."]}}